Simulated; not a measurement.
{"formula": "Ba2SrGe6", "space_group": "Immm", "property": "electric field gradients and quadrupole couplings", "method": {"name": "r²SCAN", "program": "dft", "known_error": "In our tests on 74 crystals, 83 quadrupole couplings of various elements lay typically 10% from the measured ones, and within 25% four times in five, though small ones can be far off."}, "notes": ["The gradients are for atoms at rest. Vzz is the tensor's principal value of largest size. A coupling is the size of eQVzz/h, for the isotope's tabulated quadrupole moment Q (Stone, IAEA, INDC(NDS)-0833, 2021). A site's number counts its element's sites in the structure's order."], "caution": "Some of these results are doubtful; see the notes after them.", "values": {"sites": {"Ba": {"Vzz_1e21_V_per_m2": -6.33, "asymmetry": 0.32, "Vzz_axis": "along b", "isotope": "137Ba", "quadrupole_coupling_size_MHz": 36.1, "highest_NQR_line_MHz": 18.4}, "Sr": {"Vzz_1e21_V_per_m2": -0.89, "asymmetry": 0.23, "isotope": "87Sr", "quadrupole_coupling_size_MHz": 6.54, "highest_NQR_line_MHz": 1.09}, "Ge1": {"Vzz_1e21_V_per_m2": -2.89, "asymmetry": 0.07, "isotope": "73Ge", "quadrupole_coupling_size_MHz": 13.7, "highest_NQR_line_MHz": 2.28}, "Ge2": {"Vzz_1e21_V_per_m2": -6.55, "asymmetry": 0.49, "isotope": "73Ge", "quadrupole_coupling_size_MHz": 31.0, "highest_NQR_line_MHz": 5.07}}}, "structure": {"cell": {"a": 4.767, "b": 7.06, "c": 16.356}, "sites": [["Ba", "4i", 0, 0, 0.3246], ["Sr", "2b", 0, 0.5, 0.5], ["Ge", "4g", 0, 0.3274, 0], ["Ge", "8l", 0, 0.1734, 0.1325]], "relaxed_in": "r²SCAN", "starting_structure": "a calculated one from the Alexandria database"}, "ground_state": {"method": "r²SCAN", "program": "dft", "energy_above_hull_meV_per_atom": 85, "magnetic_order": "none"}, "notes_on_the_results": {"notes": ["At Sr, Ge1 and Ge2, a coarser mesh of k-points may change the gradient by up to a quarter, or by 0.04 × 10²¹ V/m² where it is small."]}, "run_times": {"this_property": ["r²SCAN single point with electric field gradients, 2 runs (9 atoms): 21 s (800 k-points) and 34 s (1,536 k-points) on 16 vCPUs (Intel Xeon)."]}}